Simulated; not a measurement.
{"fragment": "CH2", "formula": "CH2", "covered_by": "PhEt*, 2 in the cell, or 1.3 a nm²", "abbreviations": {"PhEt": "ethylbenzene, C8H10"}, "face": "Ru(0001)", "about": "Part of a network of reactions for the thermal atomic layer deposition of Ru on itself. The slab was cut from the crystal at rev-vdW-DF2's lattice (a = 2.711, c = 4.276 Å), and is 6.4 Å thick, with its lowest 50% of atoms held. In rev-vdW-DF2's tests of this slab with Cl, CO and an adatom, a finer k-mesh than the energies' moved an energy of adsorption by up to 0.01 eV (0.5%), a wider cell (where the site was the same) by 0.01 eV (0.6%), and more held layers by 0.07 eV (3.3%), where the percentages are of those energies' mean size.", "method": "Plane-wave PAW DFT in our DFT code. rev-vdW-DF2 made the structures and vibrations, from starts that learned potentials proposed, and r²SCAN+rVV10, optB88-vdW and RPBE are single points on those structures. optB88-vdW is close kin to rev-vdW-DF2, so their agreement shows little. RPBE has no dispersion, so it binds large fragments too weakly, to the slab and to each other. A star marks what is adsorbed. Energies are electronic, with no zero-point energy unless they say so. PET-MAD ran with D3 dispersion. The slab is Ru100, with its lowest 50 atoms held, in a cell of 1.59 nm² by 25 Å, with a dipole correction. Its k-mesh is 2×2 shifted for structures and 3×3 shifted for energies, which are extrapolated from a Gaussian smearing of 0.2 eV. Each energy had a search for lower electronic states. rev-vdW-DF2's also tested for a magnet, and the other methods have spin only where it found one. In a bond or a structure the slab's atoms are marked (s) and the layer's (l), and z is from the slab's highest atom under the layer alone. Atoms count as bonded within 1.22 times the sum of their covalent radii plus 0.1 Å, and hollows of different stacking aren't told apart. Wavenumbers are with the slab held still, so by the reduced mass the stretch of a bond to one of its atoms is too low, by up to about half where that atom is much the lighter. The layer is held still too, so the stretch of a heavy atom's bond to one of its light atoms can be several times too low. The layer's copies are spectators, and whatever the equation names is added to them. Every structure has that same count, which stay whole on the slab but are arranged anew, and its energy is taken against the layer alone, as its own search arranged it, which needn't be the lowest way. What is added can squeeze the spectators into the rest of a small cell, which can cost more than on a wide face at this coverage. Only a metal atom that is added, bare or in a complex, may bond to spectators, and not if one of its ligands is their like. Any other bond to one counts as another species, and so as another step. Whether such a layer would form, or last at a process's temperature, isn't tested here.", "the_layer_alone_in_rev-vdW-DF2": {"copies_by_their_bonds": {"C to 1 Ru (×5)": 2}}, "known_errors": ["Against 9 binding energies of H, O and small molecules on Ru, Rh and Ir, derived from measurements, the mean absolute error was 0.33 eV (29% of the mean size) in rev-vdW-DF2, 0.49 (43%) in r²SCAN+rVV10, 0.33 (29%) in optB88-vdW and 0.29 (25%) in RPBE. In rev-vdW-DF2, all of them were too strong. RPBE's error is mostly that of NH₃ and two alkanes, which it binds too weakly or not at all. In rev-vdW-DF2, 7 differences between them of over 0.2 eV (0.61 on average) were 25% off, and 100% had the right sign. So rev-vdW-DF2 missed our pass mark (0.2 eV and 25%, with differences under 50% off and 85% right in sign). Trends between faces are barely tested. No measured case had a halogen, a precursor or a large ligand, or was on Mo or a compound.", "That check is of clean faces. Among spectators only two values were checked, water's binding among O on Ru and CO's barrier to burning among O on Rh (with 0.44 of a layer, against the measured 0.5), and the mean absolute error was 0.18 eV (20% of the mean size) in rev-vdW-DF2, 0.33 (37%) in r²SCAN+rVV10, 0.18 (21%) in optB88-vdW and 0.27 (30%) in RPBE. These are too few for a pass.", "A lower arrangement may exist. A fragment that is no step's reactant has seldom had such a start.", "Of 161 random states and tops on covered faces, a search twice as long from another seed found one lower by over 0.1 eV for 29 (18%), by 1.12 eV at most, and only a higher one for 25. It found one for 1 of the 2 that had none.", "In 14 random cases with no spin in the narrower cells, VASP's r²SCAN+rVV10 gave the saddles' heights over their two ends within 0.008 eV of this program's on average (1.0% of their mean size), and 0.04 eV at worst."], "search": "The learned potential PET-MAD relaxed 73 starts, and then 32 changes to the lowest. Some were set aside, as a spectator broke up (14 starts); it bonded to a spectator (1 start). Another learned potential relaxed the lowest again. DFT relaxed 4 of the proposed structures.", "reaction": "CH4(g) → CH2* + H2(g)", "its_energy_eV": {"covered": {"rev-vdW-DF2": 0.45, "r²SCAN+rVV10": 0.42, "optB88-vdW": 0.55, "RPBE": 1.01, "range": "0.59 eV, 97% of their mean size (0.13 eV without RPBE)", "signs": "agree"}, "clean": {"rev-vdW-DF2": 0.4, "r²SCAN+rVV10": 0.37, "optB88-vdW": 0.51, "RPBE": 0.94}}, "rise_from_the_clean_face_eV": {"rev-vdW-DF2": 0.05, "r²SCAN+rVV10": 0.05, "optB88-vdW": 0.04, "RPBE": 0.07, "range": "0.03 eV, of values near zero (0.01 eV without RPBE)", "signs": "agree"}, "in_rev-vdW-DF2": {"bonded": "C to 3 Ru; H to 1 Ru", "bonded_on_the_clean_face": "C to 3 Ru; H to 1 Ru", "bonds_to_the_slab_Å": {"C1–Ru(s)": [2.06, 2.07, 2.15], "H3–Ru(s)": [1.8]}, "own_bonds_Å": {"C1–H2": 1.1, "C1–H3": 1.23}, "bader_charge_e": -0.49, "bader_charges_e": {"C1": -0.53, "H2": 0.06, "H3": -0.02}, "work_function_eV": {"the_layer_alone": 3.92, "with_it": 3.82}, "wavenumbers_cm-1": "318 357 407 502 646 666 1521 1847 2936", "to_the_nearest_spectators_Å": ["H2–H(l) 3.13", "H2–H(l) 4.34"], "structure_Å": "C1 0.00 0.00 1.32; H2 0.40 0.22 2.33; H3 -1.02 -0.57 1.69; Ru(s) -1.43 -0.84 -0.04; Ru(s) 1.36 -0.86 0.01; Ru(s) -0.06 1.59 0.01; H(l) 2.87 2.12 2.58; H(l) 4.47 -1.26 2.56"}, "notes": ["Some of the clean face's values are from a cell of another width."], "run_times": ["a search for a fragment's layers with the learned potential PET-MAD (208 atoms): 3,954 s on 16 vCPUs (AMD EPYC).", "anneals by molecular dynamics, and relaxations with a learned potential, and not DFT (136 atoms): 114 s on one shared H100.", "relaxations with a learned potential, and not DFT, 2 runs (136 to 139 atoms): 1 to 2 s each on one shared H100.", "rev-vdW-DF2 relaxation of a slab in our DFT code, 8 runs (136 to 139 atoms): 252 to 696 s each on 16 vCPUs (AMD EPYC, Intel Xeon).", "rev-vdW-DF2 single point on a slab in our DFT code, with a search for lower electronic states, 3 runs (136 to 139 atoms): 80 to 1,175 s each on 16 vCPUs (AMD EPYC).", "a search for a fragment's poses with the learned potential PET-MAD (103 atoms): 221 s on 16 vCPUs (Intel Xeon).", "a search for a fragment's poses among spectators with the learned potential PET-MAD (139 atoms): 508 s on 16 vCPUs (AMD EPYC).", "r²SCAN+rVV10 single point on a slab in our DFT code, with a search for lower electronic states, 2 runs (136 to 139 atoms): 437 to 527 s each on 16 vCPUs (AMD EPYC, Intel Xeon).", "optB88-vdW single point on a slab in our DFT code, with a search for lower electronic states, 2 runs (136 to 139 atoms): 120 to 216 s each on 16 vCPUs (AMD EPYC, Intel Xeon).", "RPBE single point on a slab in our DFT code, with a search for lower electronic states, 2 runs (136 to 139 atoms): 109 to 113 s each on 16 vCPUs (AMD EPYC).", "rev-vdW-DF2 force constants of an adsorbate by finite differences in our DFT code (139 atoms): 584 s on 16 vCPUs (AMD EPYC)."]}